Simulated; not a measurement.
{"formula": "BaGa2O4", "space_group": "P6_322", "property": "spin–orbit splittings at the band edges", "method": {"name": "r²SCAN with spin–orbit coupling", "program": "dft", "known_error": "In our tests on 11 semiconductors with no atom heavier than tellurium, r²SCAN's split-off energies were typically 5% under the measured ones (in Carrier and Wei, arXiv:cond-mat/0403409), while its gaps are usually too narrow, and its spin splittings have had only one test against measurement (Sakano et al., arXiv:1205.3005)."}, "notes": ["The bands, and so the gap, were made self-consistent with spin–orbit coupling, with no atom moved.", "The remaining notes are on the crystal's structure and ground state.", "The gap in r²SCAN is typically 20 to 30% too narrow, by our tests."], "structure": {"cell": {"a": 5.311, "c": 9.127}, "sites": [["Ba", "2b", 0, 0, 0.25], ["Ga", "4f", "1/3", "2/3", 0.0502], ["O", "2c", "1/3", "2/3", 0.25], ["O", "6g", 0.3314, 0, 0]], "relaxed_in": "r²SCAN", "starting_structure": "a calculated one from the Open Quantum Materials Database"}, "values": {"r²SCAN_gap_without_the_coupling_eV": 3.72, "r²SCAN_gap_with_the_coupling_eV": 3.71, "valence_top_at": "Γ", "conduction_bottom_at": "Γ", "valence_spin_splitting_meV": 0, "valence_spin_splitting_coefficient_α_eV_Å": "under 0.05", "conduction_spin_splitting_meV": 0, "conduction_spin_splitting_coefficient_α_eV_Å": "under 0.05"}, "ground_state": {"method": "r²SCAN", "program": "dft", "energy_above_hull_meV_per_atom": 29, "magnetic_order": "none"}, "notes_on_the_results": {"notes": ["Without the coupling, neither edge is a threefold level that lies clear of the other bands, so no split-off energy is given.", "Spins at the valence edge: the band's two branches lie within 1 meV of each other. Near Γ they have no splitting that is linear in k, or one with a coefficient under 0.05 eV Å. The fit gives about 0.037, which is too small to be resolved here.", "Spins at the conduction edge: the band's two branches lie within 1 meV of each other. Near Γ they have no splitting that is linear in k, or one with a coefficient under 0.05 eV Å.", "The remaining notes are on the crystal's structure and ground state.", "The crystal lies 29 meV per atom above another structure of this formula, one built by analogy with a form of BaFe₂O₄, in space group Cmc2_1."]}, "run_times": {"this_property": ["r²SCAN+SOC single point with band energies (14 atoms, 75 k-points, with a search for the band edges over many further k-points): 27 s on 16 vCPUs (AMD EPYC)."]}}